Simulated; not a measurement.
{"formula": "MgZnSe2", "space_group": "P-4m2", "property": "a dopant's or impurity's charge states, levels and formation energy", "of": {"defect": "interstitial Ti"}, "series": ["Guests between the atoms in MgZnSe2 (P-4m2)", "Ti between the atoms in different crystals"], "results": {"r²SCAN+rVV10": {"method": {"name": "r²SCAN+rVV10 supercell at one k-point, searched from several starting structures in PBEsol, with more supplied afterwards, corrected for its size, and set against HSE06's band edges, with the energies of the states that are stable or nearly so from a larger supercell of 96 atoms", "program": "VASP 6.6.1 for the supercells and the alignment of the band edges, and our DFT code for the host's permittivities, gap in HSE06 and competing phases, with our own scripts for the search, the relaxations and the size correction", "known_error": "As it's run here, against 10 measured levels of interstitials (all in Si or Ge), this method was 0.08 eV off on average, or 7% of the gap (18% at worst), where guessing mid-gap is 27% off. Any that it didn't find in the gap (2) count as at its edge. That passed our mark. The tests of the method as it's run here weren't blind: the calculation, and our rules for which values count, were refined after results on those cases had been seen, though nothing was fitted to them. Formation energies were checked only for 8 interstitial 3d metals in Si, and were 0.43 eV (16%) from measured ones on average, and mostly too low.", "formation_energies": "They are VASP's, all lowered by 0.09 eV, which is our DFT code's difference from it on single points at a charge of +2, each with its own elements. That is because VASP's PAW files here are lighter."}, "values": {"host_band_gap_in_HSE06_eV": 2.94, "stable_charges": [4, 3, 2, 1, 0], "further_charges_may_be_stable": true, "transition_levels": [{"charges": "+4/+3", "above_valence_band_eV": 0.02, "below_conduction_band_eV": 2.92}, {"charges": "+3/+2", "above_valence_band_eV": 0.63, "below_conduction_band_eV": 2.31}, {"charges": "+2/+1", "above_valence_band_eV": 1.7, "below_conduction_band_eV": 1.24}, {"charges": "+1/0", "above_valence_band_eV": null, "below_conduction_band_eV": null}], "formation_energy_with_fermi_level_at_valence_band_top_eV": {"+4": -1.63, "+3": -1.61, "+2": -0.97, "+1": 0.72, "0": null}, "formation_energy_with_fermi_level_in_mid_gap_eV": 1.97, "growth_for_these_energies": {"favours_the_defect": "most", "chemical_potentials_from_elements_at_0_K_eV": {"Ti": -1.02}, "in_equilibrium_with": ["the phases into which the crystal would decompose, in its place", "solid TiZn₁₆ from the Materials Project", "solid ZnSe from the Materials Project", "solid Ti₃Se₄ from the Materials Project"]}, "unpaired_electrons": {"+4": 0, "+3": 1, "+2": 2, "+1": 3}}, "bader_charges": {"method": "Bader's partition of r²SCAN+rVV10's density in our DFT code, on VASP's structures and spins, in units of e. They are usually much smaller than formal charges.", "by_the_cell's_charge": {"+4": {"guest": 1.66, "nearest_neighbours": [{"element": "Se", "count": 4, "mean_charge": -1.11, "in_the_perfect_crystal": -1.25}]}, "+3": {"guest": 1.6, "nearest_neighbours": [{"element": "Se", "count": 4, "mean_charge": -1.16, "in_the_perfect_crystal": -1.25}]}, "+2": {"guest": 1.28, "nearest_neighbours": [{"element": "Mg", "count": 2, "mean_charge": 1.65, "in_the_perfect_crystal": 1.64}, {"element": "Zn", "count": 2, "mean_charge": 0.79, "in_the_perfect_crystal": 0.85}, {"element": "Se", "count": 6, "mean_charge": -1.24, "in_the_perfect_crystal": -1.25}]}, "+1": {"guest": 1.01, "nearest_neighbours": [{"element": "Mg", "count": 2, "mean_charge": 1.64, "in_the_perfect_crystal": 1.64}, {"element": "Zn", "count": 2, "mean_charge": 0.73, "in_the_perfect_crystal": 0.85}, {"element": "Se", "count": 6, "mean_charge": -1.27, "in_the_perfect_crystal": -1.25}]}}}, "second_code": {"method": "Our DFT code repeated the stable states in r²SCAN+rVV10 as single points on VASP's structures and spins, with its own PAW files and its own energies of the elements. It then searched each for a lower electronic state, with the spin free and the atoms held. The structures, the band edges, any change in a larger supercell and any hydrogen-like estimate are taken from the first calculation, so those aren't checked.", "levels_above_valence_band": {"(+4/+3)": {"VASP_eV": 0.02, "dft_eV": 0.01, "difference_as_percent_of_the_gap": -0.4}, "(+3/+2)": {"VASP_eV": 0.63, "dft_eV": 0.63, "difference_as_percent_of_the_gap": 0.0}, "(+2/+1)": {"VASP_eV": 1.7, "dft_eV": 1.72, "difference_as_percent_of_the_gap": 0.6}}, "formation_energy_from_the_elements_in_mid_gap": {"VASP_eV": 1.03, "dft_eV": 0.94, "difference_as_percent": -8.7}, "search_by_charge": {"+4": "It found no state more than 0.05 eV lower.", "+3": "It found no state more than 0.05 eV lower.", "+2": "It found no state more than 0.05 eV lower.", "+1": "It found no state more than 0.05 eV lower."}}, "g0w0": {"method": "Our DFT code ran G₀W₀ from r²SCAN, without spin–orbit coupling, on the host's own cell, with a k-mesh of 4×4×3, and on the defect's closed shells, with the supercell's 48 sites and one k-point. A closed shell's quasiparticle gives the level with the atoms held, and our own code corrects that for the cell's size, taking its charge as a point. VASP's energy of the relaxation that follows is added where an electron leaves, and subtracted where one arrives. A level that takes several electrons at once is the mean of its steps. These levels weren't converged in the cell's size or checked against measurements, and a d or f level can depend strongly on the functional from which G₀W₀ starts.", "host's_gap_eV": 3.52, "levels": {"(+4/+3)": {"r²SCAN+rVV10's_level_as_percent_of_HSE06's_gap": 1, "G₀W₀'s_level_above_its_valence_band_eV": 0.33, "as_percent_of_its_gap": 9, "steps": [{"from_charge": 4, "to_charge": 3, "G₀W₀'s_level_with_the_atoms_held_eV": 0.86, "r²SCAN+rVV10's_relaxation_energy_eV": 0.48, "change_in_a_larger_supercell_eV": -0.04, "doubt": "The guest has a host atom's site at a charge of +3 but not at +4, so this relaxation energy includes that rearrangement."}]}}}}, "HSE06": {"method": {"name": "HSE06 supercell at one k-point, with the atoms relaxed from where r²SCAN+rVV10 left them after a search in PBEsol, and also from where the other hybrid did, and from the structures that were supplied afterwards, and corrected for its size, with r²SCAN+rVV10's changes of energy in a larger supercell of 96 atoms", "program": "Our DFT code, after the semilocal runs in VASP 6.6.1, with our own scripts for the search, the relaxations and the size correction", "known_error": "As it's run here, against 9 measured levels of interstitials (all in Si or Ge), this method was 0.13 eV off on average, or 12% of the gap (28% at worst), where guessing mid-gap is 26% off. Any that it didn't find in the gap (2) count as at its edge. That missed our pass mark, since it lacked over a fifth of the levels. It gave no value for 1 more. The tests of the method as it's run here weren't blind: the calculation, and our rules for which values count, were refined after results on those cases had been seen, though nothing was fitted to them."}, "values": {"host_band_gap_eV": 2.94, "stable_charges": [3, 2, 1, 0], "further_charges_may_be_stable": true, "transition_levels": [{"charges": "+3/+2", "above_valence_band_eV": 0.51, "below_conduction_band_eV": 2.43}, {"charges": "+2/+1", "above_valence_band_eV": 1.89, "below_conduction_band_eV": 1.06}, {"charges": "+1/0", "above_valence_band_eV": null, "below_conduction_band_eV": null}], "capture_of_a_carrier": {"charge_before": 1, "captures": "hole", "zero_phonon_line_eV": 1.89, "relaxation_energy_eV": 0.31, "mean_phonon_energy_meV": 29, "huang_rhys_factor": 10.8, "classical_barrier_to_nonradiative_capture_eV": 1.97, "emission_peak_if_radiative_eV": 1.57, "emission_width_at_300_K_eV": 0.32}}}, "DD-RSH-CAM": {"method": {"name": "DD-RSH-CAM supercell at one k-point, with the atoms relaxed from where r²SCAN+rVV10 left them after a search in PBEsol, and also from where the other hybrid did, and from the structures that were supplied afterwards, and corrected for its size, with r²SCAN+rVV10's changes of energy in a larger supercell of 96 atoms", "program": "Our DFT code, after the semilocal runs in VASP 6.6.1, with our own scripts for the search, the relaxations and the size correction", "known_error": "As it's run here, against 9 measured levels of interstitials (all in Si or Ge), this method was 0.23 eV off on average, or 20% of the gap (54% at worst), and mostly too high, where guessing mid-gap is 26% off. Any that it didn't find in the gap (2) count as at its edge. That missed our pass mark, since it lacked over a fifth of the levels. It gave no value for 1 more. The tests of the method as it's run here weren't blind: the calculation, and our rules for which values count, were refined after results on those cases had been seen, though nothing was fitted to them."}, "values": {"host_band_gap_eV": 3.75, "stable_charges": [3, 2, 1, 0], "transition_levels": [{"charges": "+3/+2", "above_valence_band_eV": 0.73, "below_conduction_band_eV": 3.03}, {"charges": "+2/+1", "above_valence_band_eV": 2.56, "below_conduction_band_eV": 1.19}, {"charges": "+1/0", "above_valence_band_eV": 3.74, "below_conduction_band_eV": 0.01}], "capture_of_a_carrier": {"charge_before": 1, "captures": "hole", "zero_phonon_line_eV": 2.56, "relaxation_energy_eV": 0.33, "mean_phonon_energy_meV": 31, "huang_rhys_factor": 10.8, "classical_barrier_to_nonradiative_capture_eV": 3.79, "emission_peak_if_radiative_eV": 2.23, "emission_width_at_300_K_eV": 0.32}, "further_charges_may_be_stable": true}}}, "formation_energy_from_the_elements_in_mid_gap": {"about": "The guest comes from its element at 0 K, and any atom that it replaces returns to its own, so no compound limits their chemical potentials. The Fermi level is in the middle of HSE06's gap, and each method has its own lowest charge there. The elements have r²SCAN's structures and magnetic orders in each method, but for weak moments and moves worth under 0.05 eV, and any change that r²SCAN found in a larger supercell is added in each. Unless it's noted otherwise, the r²SCAN and rev-vdW-DF2 values are VASP's, shifted by our DFT code's difference from it on single points in r²SCAN. The HSE06 value comes from the same code and supercells as its levels, with no dispersion forces. The rev-vdW-DF2 value comes from single points in VASP on r²SCAN's structures and spins, at each charge within 0.5 eV of the lowest in r²SCAN. HSE06's and rev-vdW-DF2's formation energies haven't been checked against measurements. HSE06's value rests on elemental Ti, and a hybrid is poorly suited to a metal with partly filled d bands.", "r²SCAN+rVV10": {"program": "VASP, shifted towards our DFT code", "charge": 2, "energy_eV": 0.94}, "HSE06": {"program": "our DFT code", "charge": 2, "energy_eV": 0.54, "by_charge_with_fermi_level_at_valence_band_top_eV": {"+3": -2.91, "+2": -2.4, "+1": -0.51}}, "rev-vdW-DF2": {"program": "VASP, shifted towards our DFT code", "charge": 2, "energy_eV": 1.34}, "agreement": {"on_the_sign": "they agree", "spread_eV": 0.8, "spread_as_percent_of_the_mean_size": 85}}, "explaining_quantities": {"about": "These are for the first supercell, and the charges that came out stable, except those whose energy is only an estimate. Each functional relaxes from the last one's structure, and stops once it's predicted to gain under 8 meV more (16 in r²SCAN, after its first step), so distances may be a few hundredths of an Å off its own minimum, or still the last one's. One k-point can split bonds that should be equal, by as much as 6% for a soft centre in a narrow gap, and so a splitting of that size doesn't show a real distortion. A guest's move off its site may be false too. Orbitals are Kohn–Sham ones at the supercell's one k-point, which misses the band edges, and count from that functional's own valence-band top with no correction for the cell's charge, so they aren't transition levels. The nearest atoms needn't all be bonded.", "host_band_edges_on_r²SCAN+rVV10's_structure_with_the_mean_potentials_aligned": {"r²SCAN+rVV10": {"valence_band_top_eV": 0.0, "conduction_band_bottom_eV": 2.42}, "HSE06": {"valence_band_top_eV": -0.35, "conduction_band_bottom_eV": 2.6}}, "host_static_permittivity_in_r²SCAN_principal_values": [7.8, 8.1, 8.1], "r²SCAN+rVV10": {"moments_and_shares": "within VASP's atomic spheres", "by_charge": {"+4": {"nearest_atoms_Å": {"Se": [2.4, 2.4, 2.41, 2.41]}, "largest_move_of_a_host_atom_Å": 0.45, "the_cell's_moment_μB": 0, "highest_filled_orbital": {"eV": -0.29, "percent_on_the_guest": 0}, "lowest_empty_orbital": {"eV": 1.36, "percent_on_the_guest": 84}}, "+3": {"no_atom_moved_in_this_functional": true, "nearest_atoms_Å": {"Se": [2.44, 2.44, 2.59, 2.59]}, "largest_move_of_a_host_atom_Å": 2.89, "the_cell's_moment_μB": 1, "moment_on_the_guest_μB": 0.9, "highest_filled_orbital": {"eV": 0.65, "percent_on_the_guest": 86}, "lowest_empty_orbital": {"eV": 1.47, "percent_on_the_guest": 87}}, "+2": {"nearest_atoms_Å": {"Se": [2.69, 2.78, 2.79, 2.8, 2.81, 2.93], "Zn": [2.76, 2.78], "Mg": [2.88, 2.88]}, "largest_move_of_a_host_atom_Å": 0.34, "the_cell's_moment_μB": 2, "moment_on_the_guest_μB": 1.57, "highest_filled_orbital": {"eV": 0.95, "percent_on_the_guest": 83}, "lowest_empty_orbital": {"eV": 1.9, "percent_on_the_guest": 82}}, "+1": {"nearest_atoms_Å": {"Zn": [2.66, 2.67], "Se": [2.78, 2.82, 2.84, 2.84, 2.85, 2.95], "Mg": [2.86, 2.87]}, "largest_move_of_a_host_atom_Å": 0.3, "the_cell's_moment_μB": 3, "moment_on_the_guest_μB": 1.98, "highest_filled_orbital": {"eV": 1.97, "percent_on_the_guest": 76}, "lowest_empty_orbital": {"eV": 3.11, "percent_on_the_guest": 12}}}}, "HSE06": {"moments_and_shares": "Hirshfeld's and Voronoi's, in our DFT code", "by_charge": {"+3": {"nearest_atoms_Å": {"Se": [2.44, 2.44, 2.58, 2.58]}, "largest_move_of_a_host_atom_Å": 2.9, "the_cell's_moment_μB": 1, "moment_on_the_guest_μB": 0.93, "highest_filled_orbital": {"eV": -0.09, "percent_on_the_guest": 61}, "lowest_empty_orbital": {"eV": 2.43, "percent_on_the_guest": 75}}, "+2": {"nearest_atoms_Å": {"Se": [2.67, 2.76, 2.76, 2.77, 2.78, 2.87], "Zn": [2.79, 2.8], "Mg": [2.89, 2.89]}, "largest_move_of_a_host_atom_Å": 0.36, "the_cell's_moment_μB": 2, "moment_on_the_guest_μB": 1.64, "highest_filled_orbital": {"eV": 0.65, "percent_on_the_guest": 69}, "lowest_empty_orbital": {"eV": 3.03, "percent_on_the_guest": 61}}, "+1": {"nearest_atoms_Å": {"Zn": [2.68, 2.69], "Se": [2.76, 2.8, 2.81, 2.81, 2.82, 2.92], "Mg": [2.86, 2.87]}, "largest_move_of_a_host_atom_Å": 0.31, "the_cell's_moment_μB": 3, "moment_on_the_guest_μB": 2.12, "highest_filled_orbital": {"eV": 1.99, "percent_on_the_guest": 65}, "lowest_empty_orbital": {"eV": 3.72, "percent_on_the_guest": 4}}}}, "DD-RSH-CAM": {"moments_and_shares": "Hirshfeld's and Voronoi's, in our DFT code", "by_charge": {"+3": {"nearest_atoms_Å": {"Se": [2.44, 2.44, 2.58, 2.59]}, "largest_move_of_a_host_atom_Å": 2.91, "the_cell's_moment_μB": 1, "moment_on_the_guest_μB": 0.95, "highest_filled_orbital": {"eV": -0.36, "percent_on_the_guest": 0}, "lowest_empty_orbital": {"eV": 3.46, "percent_on_the_guest": 71}}, "+2": {"nearest_atoms_Å": {"Se": [2.72, 2.77, 2.77, 2.77, 2.8, 2.86], "Zn": [2.81, 2.83], "Mg": [2.88, 2.88]}, "largest_move_of_a_host_atom_Å": 0.36, "the_cell's_moment_μB": 2, "moment_on_the_guest_μB": 1.7, "highest_filled_orbital": {"eV": 0.06, "percent_on_the_guest": 62}, "lowest_empty_orbital": {"eV": 4.17, "percent_on_the_guest": 49}}, "+1": {"nearest_atoms_Å": {"Zn": [2.7, 2.71], "Se": [2.77, 2.8, 2.81, 2.81, 2.82, 2.9], "Mg": [2.84, 2.85]}, "largest_move_of_a_host_atom_Å": 0.3, "the_cell's_moment_μB": 3, "moment_on_the_guest_μB": 2.19, "highest_filled_orbital": {"eV": 1.96, "percent_on_the_guest": 67}, "lowest_empty_orbital": {"eV": 4.55, "percent_on_the_guest": 3}}, "0": {"nearest_atoms_Å": {"Zn": [2.61, 3.07], "Se": [2.65, 2.65, 2.72, 3.07], "Mg": [3.23]}, "largest_move_of_a_host_atom_Å": 0.86, "the_cell's_moment_μB": 2, "moment_on_the_guest_μB": 1.79, "highest_filled_orbital": {"eV": 2.48, "percent_on_the_guest": 12}, "lowest_empty_orbital": {"eV": 4.73, "percent_on_the_guest": 3}}}}}, "structure": {"host": {"relaxed_in": "r²SCAN+rVV10", "relaxed_by": "our DFT code", "cell": {"a": 4.081, "c": 5.816}, "sites": [["Mg", "1a", 0, 0, 0], ["Zn", "1c", 0.5, 0.5, 0.5], ["Se", "2g", 0, 0.5, 0.2628]], "starting_structure": "an ordered model of a disordered alloy, made by putting other elements into a structure from the Materials Project or the Crystallography Open Database and relaxing it with the learned potential PET-OMat"}, "defect_in_r²SCAN+rVV10": {"supercell_vectors_Å": [[-4.081, -8.161, -5.816], [4.081, -8.161, 5.816], [-8.161, 4.081, 5.816]], "the_16_nearest_atoms_from_the_guest_by_charge_Å": {"+4": [["Se", -0.03, 1.95, -1.41], ["Se", -1.95, -0.03, 1.41], ["Se", 0.03, -1.94, -1.42], ["Se", 1.95, 0.02, 1.42], ["Zn", 0.0, -0.01, 3.1], ["Zn", -0.01, 0.01, -3.12], ["Mg", 2.2, 2.28, -0.01], ["Mg", 2.27, -2.22, 0.0], ["Mg", -2.24, -2.26, -0.04], ["Mg", -2.29, 2.22, 0.0], ["Se", 0.02, 2.06, 4.27], ["Se", -2.09, 0.01, -4.27], ["Se", -0.04, -2.07, 4.29], ["Se", 2.05, 0.01, -4.3], ["Se", 4.09, 2.06, -1.56], ["Se", -2.07, 4.13, 1.55]], "+3": [["Se", 0.01, -2.06, 1.3], ["Se", 0.01, 2.06, 1.32], ["Se", -2.0, 0.0, -1.65], ["Se", 2.01, 0.0, -1.63], ["Mg", 0.01, 0.01, -3.12], ["Zn", -2.11, -2.02, 2.69], ["Zn", 2.11, -2.01, 2.72], ["Zn", 2.12, 2.0, 2.72], ["Zn", -2.08, 2.03, 2.75], ["Mg", -0.01, 4.12, -0.23], ["Mg", 0.0, -4.12, -0.25], ["Mg", -4.16, 0.01, -0.15], ["Mg", 4.19, 0.0, -0.13], ["Zn", 2.15, -2.2, -3.13], ["Zn", 2.16, 2.22, -3.13], ["Zn", -2.14, 2.22, -3.15]], "+2": [["Se", -0.02, -0.01, 2.69], ["Zn", 0.01, 2.32, 1.5], ["Zn", 0.01, -2.32, 1.54], ["Se", -1.99, 1.95, -0.02], ["Se", -1.99, -1.95, 0.01], ["Se", 1.98, -1.98, -0.01], ["Se", 2.0, 1.98, -0.02], ["Mg", -2.29, -0.01, -1.74], ["Mg", 2.3, -0.01, -1.73], ["Se", 0.01, 0.0, -2.93], ["Mg", 2.06, 0.02, 4.24], ["Zn", -4.1, 1.97, 1.35], ["Mg", -1.99, -4.04, -1.51], ["Zn", 4.1, -2.01, 1.38], ["Mg", -2.09, -0.02, 4.29], ["Mg", -2.02, 4.05, -1.53]], "+1": [["Zn", 0.0, 2.21, 1.49], ["Zn", 0.0, -2.21, 1.5], ["Se", -0.03, 0.0, 2.78], ["Se", -2.03, 1.96, -0.07], ["Se", -2.04, -1.97, -0.03], ["Se", 2.04, -1.98, -0.04], ["Se", 2.04, 1.99, -0.05], ["Mg", 2.29, 0.0, -1.71], ["Mg", -2.28, -0.02, -1.73], ["Se", 0.0, 0.0, -2.95], ["Mg", 2.05, 0.03, 4.25], ["Zn", -4.08, 1.97, 1.32], ["Zn", 4.09, -2.0, 1.37], ["Zn", 4.1, 2.02, 1.36], ["Mg", -2.01, -4.04, -1.54], ["Zn", -4.11, -2.01, 1.37]]}}}, "notes": {"on all the methods": ["Charges from +4 to −2 were calculated, in a supercell of 48 atoms whose images lie 10.8 Å apart. There, at one mean-value k-point, away from Γ, VASP relaxed 194 defect structures with PBEsol, and then, with r²SCAN+rVV10, the best at each charge that the defect held. A relaxation stops, often at its first step in the second functional, once it is predicted to gain under 4 meV more in the first or 8 meV in the second (16 after its first step), and that gain is counted. One that runs out of steps may have up to 50 meV left. The size correction (after Kumagai and Oba) uses a static permittivity of 7.8 to 8.1 by axis. Of the structures in PBEsol, 120 began from random places, at charges of +4, +3, +2, +1 and 0. An earlier best structure at each such charge was also relaxed further in PBEsol, towards a tolerance of 0.2 meV. Where PBEsol left other forms near the best there, the lowest few were relaxed in r²SCAN+rVV10 too. Last, eleven in PBEsol began from the best structure of a nearby charge. That stage, with its finds carried to nearby charges, lowered the first supercell's own state by 0.11 eV at 0. Since the first supercell's size can decide between close structures, two more of them, at a charge of +3, were relaxed in r²SCAN+rVV10 in a larger one too. No clearly lower state came of that. After all that, one more structure was supplied, since other runs of ours suggested a lower state or a further stable charge. At +3 there was one that we had reached by relaxations, at this charge or others, from a structure that our searches by DFT had found for another guest in this crystal. That one was relaxed in r²SCAN+rVV10 in the first supercell and, if it was sound there, in the larger one, which decides. That lowered r²SCAN+rVV10's own state by 0.23 eV at +3. Each form that we had reached so was also tried in PBEsol at any nearby charge where it seemed promising, and only the best were supplied.", "The search was cut short on the side of more negative charges, so one that isn't counted may be stable near the conduction band.", "But for what was supplied, only its likeliest places and some random ones were calculated, so a lower one may have been missed.", "A guest that takes a host atom's site, and leaves that atom between the others, can count as this defect too, but the search often misses such forms. The values aren't compared with those of the two as separate defects, which may cost less.", "At a charge of +3 it has in effect taken one Mg's site in the first supercell, so the atom without a site is the host's.", "Only the nearest neighbours are listed, so longer bonds may be left out.", "Every value leaves out spin–orbit coupling, which in r²SCAN+rVV10 narrows the host's gap by 0.12 eV (5%).", "The host was relaxed with its symmetry kept. On a coarser k-mesh that both codes took, VASP's gap with the supercell's PAW files differs from our DFT code's in HSE06 by −0.015 eV (−0.5%), and in DD-RSH-CAM by −0.023 eV (−0.6%).", "DD-RSH-CAM's share of exact exchange comes from the electronic permittivity in r²SCAN, and wasn't made self-consistent. Fitted to the screening in the random-phase approximation on r²SCAN's bands, its inverse range is 1.19 Å⁻¹.", "The search can still miss a lower structure. In 91 settled defects of a random sample, twelve further random starting structures at each charge that they held lowered the least energy at some Fermi level by over 0.1 eV in 11, in r²SCAN's first supercell. The median of those falls was 0.4 eV (17% of the gap), and the largest 1.9 eV. Counting unstable charges too, 27 of 424 states fell by over 0.1 eV. This record's search had one more round than was tested there, and how often that still misses a structure wasn't measured.", "At a charge of 0, the search's last stage replaced its earlier state, for a gain of under 0.5 eV. That earlier state could still be the lower in a larger supercell or a hybrid.", "To scale any error here, 0.1 eV is 3.4% of this crystal's gap in HSE06. The tests and other runs of ours that the methods' notes cite mostly used earlier builds of the programs."], "on r²SCAN+rVV10": ["Aligned by the mean electrostatic potential, HSE06's valence-band top lies 0.35 eV below r²SCAN+rVV10's, and its conduction-band bottom 0.18 eV above r²SCAN+rVV10's, whose gap is 2.42 eV with the supercell's settings. Unless it is said below, a deep level stays put while those edges move, so its depth changes by that edge's shift.", "With r²SCAN+rVV10, VASP also relaxed the states that are stable or nearly so in a larger supercell, of 96 atoms whose images lie 14.2 Å apart, and corrected them likewise. That changed their energies by +0.07 eV at +4, +0.03 eV at +3, +0.04 eV at +2, +0.04 eV at +1 and +0.06 eV at 0. The results include those changes, while the structures and the relaxation that follows a capture are the first cell's. Any other charge takes the change of the nearest one that was repeated. Counting from the valence-band top, the first cell alone gave (+4/+3) at 0.07 eV; (+3/+2) at 0.62 eV; (+2/+1) at 1.70 eV; (+1/0) not settled.", "The level (+1/0) isn't given: a further electron may well be held like the one before it, but this method can't show how deeply. It isn't known whether the defect can turn negative.", "At a charge of +4, it has 4 Se at 2.40 Å. At a charge of +3, with one unpaired electron and 91% of the atoms' spin on one Ti, it has 4 Se at 2.44 to 2.59 Å, and one Mg atom has moved 2.9 Å away from it. At a charge of +2, with two unpaired electrons and 95% of the atoms' spin on one Ti, it has 6 Se at 2.69 to 2.93 Å, 2 Zn at 2.77 Å and 2 Mg at 2.88 Å. At a charge of +1, with three unpaired electrons and 88% of the atoms' spin on one Ti, it has 2 Zn at 2.67 Å, 6 Se at 2.78 to 2.95 Å and 2 Mg at 2.86 Å.", "These energies put the crystal 29 meV per atom above its competing phases of other formulas, which is within the functional's error, so it is taken as level with them, which narrows the chemical potentials' range or fixes them. From its element at 0 K, whatever else that would form, it costs 1.02 eV less.", "At a charge of +1 the defect can capture a hole from the valence-band top, which frees 1.70 eV. Of that relaxation, 0.13 eV is the correction for the cell's size, mostly for the ions' polarisation beyond it. The motion and its forces are only those within the cell. By the forces that set off that motion, the phonons' mean energy is 24 meV, and so the Huang–Rhys factor is 17. That makes the band 0.23 eV wide at half its height in the cold, and 0.36 eV at 300 K. The two states' parabolas cross 1.0 eV up, which is the classical barrier to capture without light. Any error in HSE06's gap passes into these energies. Stiff modes rule the phonons' mean energy, so the Huang–Rhys factor is a lower bound. This isn't the light of a transition within Ti's own d or f shells, which wasn't calculated. In our tests of an earlier version of this method in GaN, emission peaks were 0.15 to 0.9 eV too low, or 4 to 26% of its gap.", "Where Ti has a partly filled d or f shell, its levels are less sure, since r²SCAN misplaces such a shell. That near the valence-band top, and at so high a charge, (+4/+3) may not lie in the gap at all, given the error of the correction for the cell's size.", "These further numbers aren't settled. By r²SCAN+rVV10's own states, at +4, +3, +2, +1, 0, −1 and −2, (+1/0) lies 0.14 eV inside the conduction band.", "These numbers aren't settled, and are only for information. With the Fermi level at the valence-band top, the formation energy came out at 3.63 eV or less at a charge of 0. A bound isn't a run's energy, but that of the next charge with a weakly bound carrier added.", "With the Fermi level at the valence-band top, the formation energy is 7.30 eV at a charge of −1 and 10.87 eV at −2. By these runs those charges are never stable, and in a larger cell the defect may not keep them.", "With the Fermi level less than 0.54 eV above the valence-band top its energy is below zero, so it would form until it had pushed the Fermi level back.", "The size correction reaches 3.6 eV in the first supercell, so the energy at a charge of +4 and +3 is less sure. The level (+4/+3) lies inside r²SCAN's own valence band, and would leave the gap if it moved with that edge to HSE06's. HSE06 often makes so wide a gap too narrow, by a few tenths of an eV or, in the widest, by over 2 eV, so levels may lie further from one edge or both than is given, and one just inside the true gap may be missed. The edges' error also passes into the formation energies of charged states, and of those with a shallow or localised carrier.", "The chemical potentials rest on energies at 0 K in r²SCAN+rVV10, by our DFT code, of the elements, the host and any competing phases, each relaxed within its symmetry and searched for lower magnetic states in small cells. Those phases were picked from lists of known and predicted crystals by earlier calculations and learned potentials' estimates, so one may have been missed. Unmeasured cells that seem to be only the host with a little of the guest weren't counted."], "on HSE06": ["Our DFT code then relaxed the perfect cell and nine of the defect's structures in HSE06, on the same lattice but without dispersion forces. The perfect cell's atoms moved by up to 0.01 Å, which gained 0.00 eV, and the defect's structures were given the same moves beforehand. The valence-band top and the gap of 2.94 eV are HSE06's by our DFT code for the crystal's own cell, whose atoms were relaxed likewise, but on a k-mesh and with its symmetry kept. That hardly changed the gap.", "At each structure's end our DFT code searched for a lower electronic state, with the net spin free. The atoms were held in that search, so it can miss a state that is lower only once they have moved. For the states that count it found none more than 0.03 eV lower.", "At a charge of 0 the defect was also relaxed from the structure and spin that it has in DD-RSH-CAM, which gave no clearly lower state that it holds tightly. Last, this hybrid relaxed the defect straight from each supplied structure. At +3 that gave the state that counts, whose gain on relaxing is from there.", "With r²SCAN+rVV10, VASP also relaxed the states that are stable or nearly so in a larger supercell, of 96 atoms whose images lie 14.2 Å apart, and corrected them likewise. That changed their energies by +0.07 eV at +4, +0.03 eV at +3, +0.04 eV at +2, +0.04 eV at +1 and +0.06 eV at 0. HSE06 wasn't run in that cell, and its energies at those charges are given the same changes. Any other charge takes the change of the nearest one that was repeated.", "As the Fermi level rises through the gap, the defect's charge goes from +3 to +2, then +1, then 0. (+3/+2) lies 0.51 eV above the valence-band top and 2.43 eV below the conduction-band bottom. (+2/+1) lies 1.89 eV above the valence-band top and 1.06 eV below the conduction-band bottom. (+1/0) isn't settled: at a charge of 0, a further electron may well be held like the one before it, but this method can't show by how much. It isn't known whether the defect can turn negative.", "Counting from the valence-band top, the study from r²SCAN+rVV10's energies, in the same gap, has (+4/+3) at 0.02 eV; (+3/+2) at 0.63 eV; (+2/+1) at 1.70 eV; (+1/0) not settled.", "At a charge of +3, with one unpaired electron and 89% of the atoms' spin on one Ti, it has 4 Se at 2.44 to 2.58 Å, and one Mg atom has moved 2.9 Å away from it. At a charge of +2, with two unpaired electrons and 82% of the atoms' spin on one Ti, it has 6 Se at 2.67 to 2.87 Å, 2 Zn at 2.80 Å and 2 Mg at 2.89 Å. At a charge of +1, with three unpaired electrons and 71% of the atoms' spin on one Ti, it has 2 Zn at 2.68 Å, 6 Se at 2.76 to 2.92 Å and 2 Mg at 2.86 Å.", "At a charge of +4 it can rearrange, but the best such structure that was found misses being stable by 0.19 eV where it comes nearest: it has 4 Se at 2.38 Å.", "The defect's own relaxation in HSE06 gained 0.02 eV at +4, 0.00 eV at +3, 0.01 eV at +2, 0.01 eV at +1, 0.05 eV at 0, 0.02 eV at −1 and 0.02 eV at −2.", "At a charge of +1 the defect can capture a hole from the valence-band top, which frees 1.89 eV. The atoms then move, by 2.4 amu^½ Å in mass-weighted distance, and give 0.31 eV to phonons, so the emission peaks at 1.57 eV. Of that relaxation, 0.13 eV is the correction for the cell's size, mostly for the ions' polarisation beyond it. The motion and its forces are only those within the cell. By the forces that set off that motion, the phonons' mean energy is 29 meV, and so the Huang–Rhys factor is 11. That makes the band 0.22 eV wide at half its height in the cold, and 0.32 eV at 300 K. The two states' parabolas cross 2.0 eV up, which is the classical barrier to capture without light. Any error in HSE06's gap passes into these energies. Stiff modes rule the phonons' mean energy, so the Huang–Rhys factor is a lower bound. This isn't the light of a transition within Ti's own d or f shells, which wasn't calculated. This hybrid's light, as it's calculated here, wasn't checked against measurement.", "Where Ti has a partly filled d or f shell, its levels are less sure, since its starting structures and spins come mostly from semilocal functionals, and a hybrid too can misplace such a shell.", "These further numbers aren't settled. By HSE06's own states, at +4, +3, +2, +1, 0, −1 and −2, (+1/0) lies 0.25 eV inside the conduction band.", "HSE06 often makes so wide a gap too narrow, by a few tenths of an eV or, in the widest, by over 2 eV, so levels may lie further from one edge or both than is given, and one just inside the true gap may be missed."], "on DD-RSH-CAM": ["Our DFT code then relaxed the perfect cell and eleven of the defect's structures in DD-RSH-CAM, on the same lattice but without dispersion forces. The perfect cell's atoms moved by up to 0.02 Å, which gained 0.04 eV, and the defect's structures were given the same moves beforehand. The valence-band top and the gap of 3.75 eV are DD-RSH-CAM's by our DFT code for the crystal's own cell, whose atoms were relaxed likewise, but on a k-mesh and with its symmetry kept. That widened the gap by 0.01 eV. DD-RSH-CAM's share of exact exchange falls from 100% at short range to 19% at long range, which is the inverse of the crystal's electronic permittivity, and is half way between at 0.4 Å.", "At each structure's end our DFT code searched for a lower electronic state, with the net spin free. The atoms were held in that search, so it can miss a state that is lower only once they have moved. At a charge of −2 the state that counts is that search's, with two unpaired electrons, and lies 0.45 eV below the state with no net spin from which the search began, which is part of its gain on relaxing.", "At a charge of 0 the defect was also relaxed from the structure and spin that it has in HSE06, which gave no clearly lower state that it holds tightly. Last, this hybrid relaxed the defect straight from each supplied structure. At +3 that gave the state that counts, whose gain on relaxing is from there.", "With r²SCAN+rVV10, VASP also relaxed the states that are stable or nearly so in a larger supercell, of 96 atoms whose images lie 14.2 Å apart, and corrected them likewise. That changed their energies by +0.07 eV at +4, +0.03 eV at +3, +0.04 eV at +2, +0.04 eV at +1 and +0.06 eV at 0. DD-RSH-CAM wasn't run in that cell, and its energies at those charges are given the same changes. Any other charge takes the change of the nearest one that was repeated.", "As the Fermi level rises through the gap, the defect's charge goes from +3 to +2, then +1, then 0. (+3/+2) lies 0.73 eV above the valence-band top and 3.03 eV below the conduction-band bottom. (+2/+1) lies 2.56 eV above the valence-band top and 1.19 eV below the conduction-band bottom. (+1/0) lies 3.74 eV above the valence-band top and 0.01 eV below the conduction-band bottom. No negative state was found to be stable in the gap.", "Counting from the valence-band top, the study from r²SCAN+rVV10's energies, in HSE06's gap of 2.9 eV, has (+4/+3) at 0.02 eV; (+3/+2) at 0.63 eV; (+2/+1) at 1.70 eV; (+1/0) not settled. That puts (+4/+3) 2.92 eV, (+3/+2) 2.31 eV and (+2/+1) 1.24 eV below HSE06's conduction-band bottom.", "At a charge of +3, with one unpaired electron and 91% of the atoms' spin on one Ti, it has 4 Se at 2.44 to 2.59 Å, and one Mg atom has moved 2.9 Å away from it. At a charge of +2, with two unpaired electrons and 85% of the atoms' spin on one Ti, it has 6 Se at 2.72 to 2.86 Å, 2 Zn at 2.82 Å and 2 Mg at 2.88 Å. At a charge of +1, with three unpaired electrons and 73% of the atoms' spin on one Ti, it has 2 Zn at 2.70 Å, 6 Se at 2.77 to 2.90 Å and 2 Mg at 2.84 Å. At a charge of 0, with two unpaired electrons and 87% of the atoms' spin on one Ti, it has 2 Zn at 2.61 to 3.07 Å, 4 Se at 2.65 to 3.07 Å and 2 Mg at 3.23 to 3.27 Å, and one Se atom has moved 0.9 Å away from it.", "At a charge of +4 it can rearrange, but the best such structure that was found misses being stable by 0.45 eV where it comes nearest: it has 4 Se at 2.38 Å.", "The defect's own relaxation in DD-RSH-CAM gained 0.03 eV at +4, 0.02 eV at +3, 0.02 eV at +2, 0.02 eV at +1, 0.16 eV at 0, 0.24 eV at −1 and 0.52 eV at −2.", "At a charge of +1 the defect can capture a hole from the valence-band top, which frees 2.56 eV. The atoms then move, by 2.2 amu^½ Å in mass-weighted distance, and give 0.33 eV to phonons, so the emission peaks at 2.23 eV. Of that relaxation, 0.14 eV is the correction for the cell's size, mostly for the ions' polarisation beyond it. The motion and its forces are only those within the cell. By the forces that set off that motion, the phonons' mean energy is 31 meV, and so the Huang–Rhys factor is 11. That makes the band 0.24 eV wide at half its height in the cold, and 0.32 eV at 300 K. The two states' parabolas cross 3.8 eV up, which is the classical barrier to capture without light. Any error in DD-RSH-CAM's gap passes into these energies. Stiff modes rule the phonons' mean energy, so the Huang–Rhys factor is a lower bound. This isn't the light of a transition within Ti's own d or f shells, which wasn't calculated. This hybrid's light, as it's calculated here, wasn't checked against measurement.", "Where Ti has a partly filled d or f shell, its levels are less sure, since its starting structures and spins come mostly from semilocal functionals, and a hybrid too can misplace such a shell."]}, "run_times": ["HSE06 single point, with a search for lower states, in our DFT code, 2 runs (48 to 49 atoms): 198 to 588 s each on 8 vCPUs (AMD EPYC, Intel Xeon).", "HSE06 relaxation, with a search for lower states, in our DFT code, 9 runs (48 to 49 atoms): 113 to 1,491 s each on 8 vCPUs (AMD EPYC, Intel Xeon).", "HSE06 band edges of the host in our DFT code, 2 runs (4 atoms): 7 to 9 s each on 16 vCPUs (AMD EPYC).", "HSE06 relaxation of the host's own cell in our DFT code (4 atoms): 27 s on 8 vCPUs (Intel Xeon).", "DD-RSH-CAM single point, with a search for lower states, in our DFT code, 2 runs (48 to 49 atoms): 247 to 1,587 s each on 8 vCPUs (AMD EPYC).", "DD-RSH-CAM relaxation, with a search for lower states, in our DFT code, 12 runs (48 to 49 atoms): 201 to 2,949 s each on 8 vCPUs (AMD EPYC, Intel Xeon).", "DD-RSH-CAM band edges of the host in our DFT code, 2 runs (4 atoms): 10 to 18 s each on 16 vCPUs (AMD EPYC).", "DD-RSH-CAM relaxation of the host's own cell in our DFT code (4 atoms): 16 s on 8 vCPUs (Intel Xeon).", "HSE06 relaxation, with a search for lower states, in our DFT code (49 atoms): 34 s on one H100.", "DD-RSH-CAM relaxation, with a search for lower states, in our DFT code (49 atoms): 41 s on one H100.", "HSE06 single point of a reference in our DFT code (2 atoms): 21 s on 8 vCPUs (AMD EPYC).", "r²SCAN+rVV10 single point, with a search for lower states, in our DFT code, 5 runs (48 to 49 atoms): 41 to 203 s each on 8 vCPUs (AMD EPYC, AMD EPYC 9755, Intel Xeon).", "r²SCAN+rVV10 single point of a reference in our DFT code (2 atoms): 7 s on 8 vCPUs (AMD EPYC).", "G₀W₀ of the host in our DFT code (4 atoms): 22 s on 16 vCPUs (Intel Xeon).", "G₀W₀ of a doped supercell in our DFT code (49 atoms): 42 s on 16 vCPUs (AMD EPYC)."]}